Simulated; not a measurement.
{"formula": "BaSn5", "space_group": "P6/mmm", "property": "relaxed structure and ground state", "method": {"name": "BEEF-vdW", "program": "VASP 6.6.1", "in_general": "The crystal is relaxed with density functional theory in VASP, a plane-wave PAW code, using BEEF-vdW, a nonlocal van der Waals functional that was trained on molecules, solids and surfaces, with spin. DFT starts from a learned potential's guess (PET-MAD or PET-OMat) where that lies near the starting structure, and from the starting structure too where the guess goes far. A few collinear magnetic orders are tried wherever a moment survives, and the relaxation keeps the starting symmetry unless such an order lowers it. All this is at 0 K, for perfectly ordered crystals, without zero-point energy, spin–orbit coupling or a Hubbard U. VASP gives the energies, forces and stresses, and our own optimiser moves the atoms and the cell, with the stress corrected for the finite cutoff."}, "values": {"volume_Å3_per_atom": 31.63, "density_g_per_cm3": 6.4, "formation_energy_eV_per_atom": -0.296, "band_gap_eV": 0.0, "magnetic_order": "none"}, "structure": {"cell": {"a": 5.477, "c": 7.304}, "sites": [["Ba", "1a", 0, 0, 0], ["Sn", "1b", 0, 0, 0.5], ["Sn", "4h", "1/3", "2/3", 0.2911]], "relaxed_in": "BEEF-vdW", "starting_structure": "a calculated one from the Materials Project", "before_relaxation": {"space_group": "P6/mmm", "cell": {"a": 5.387, "c": 7.313}, "sites": [["Ba", "1a", 0, 0, 0], ["Sn", "1b", 0, 0, 0.5], ["Sn", "4h", "1/3", "2/3", 0.296]]}}, "notes_on_the_results": {"notes": ["Relaxed BaSn₅: space group P6/mmm, 6 atoms in the primitive cell, 31.63 Å³ per atom, 6.40 g/cm³", "Neighbours: Ba has 14 Sn (2 at 3.65 and 12 at 3.81 Å). Sn1 has 12 Sn at 3.51 Å and 2 Ba at 3.65 Å. Sn2 has 7 Sn (1 at 3.05, 3 at 3.16 and 3 at 3.51 Å) and 3 Ba at 3.81 Å.", "Formation energy: −0.296 eV per atom, from bcc Ba (space group Im-3m) and grey Sn (space group Fd-3m).", "Magnetism: no moments survive from a start with parallel spins.", "Band gap (BEEF-vdW): none, so it is a metal. The density of states at the Fermi level, averaged over about 0.1 eV, is 0.58 per eV per atom."]}, "run_times": {"this_calculation": ["VASP, BEEF-vdW single point, 2 runs (6 atoms): 46 s (48 k-points, spin-polarised, light settings) and 75 s (294 k-points) on 16 vCPUs (AMD EPYC).", "The learned potential PET-OMat, finite-difference Hessian to precondition DFT's relaxation, 2 runs (6 atoms): 11 to 14 s each on 4 vCPUs (AMD EPYC).", "VASP, BEEF-vdW relaxation, 2 runs (6 atoms, 4 steps): 2.9 min (294 k-points) and 2.9 min (144 k-points) on 16 vCPUs (AMD EPYC).", "VASP, BEEF-vdW single point with band energies (6 atoms, 294 k-points, bands at 78 k-points): 3.2 min on 16 vCPUs (Intel Xeon).", "Together these used 3.0 vCPU-hours."]}}